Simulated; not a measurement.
{"property": "core-level binding energies and their shifts (XPS)", "surface": "bare TiN(100)", "species": "What this step leaves on the surface.", "step": "Dissociative adsorption, on bare TiN(100): HfCp(NMe₂)₃ dissociates at its bond to NMe₂", "equation": "HfCp(NMe₂)₃ → Hf(C₅H₅)(NMe₂)₂* + NMe₂*", "notation": "A star marks what is bound to the surface. Cp is cyclopentadienyl and NMe₂ is dimethylamido.", "molecules": ["HfCp(NMe₂)₃, (cyclopentadienyl)tris(dimethylamido)hafnium"], "structure_from": "r²SCAN+rVV10 in our DFT code relaxed it, after a search with a learned potential. In that functional the step's energy is -2.75 eV, where a negative one is downhill. That doesn't show that the step occurs, and the product may have lower forms.", "series": ["Core levels after a step on several surfaces: HfCp(NMe₂)₃ dissociates at its bond to NMe₂, changing the surface", "Core levels after a step on bare TiN(100): M(C₅H₅)(NMe₂)₃ dissociates at its bond to NMe₂, changing the central atom M", "Core levels after a step on bare TiN(100): a precursor of Hf dissociates at its bond to NMe₂, changing the rest of the precursor"], "slab": "The slab was cut from the bulk crystal, with 4 atomic layers. The lowest 2 are held at the bulk's places. Here its cell has 52 Ti, 55 N, Hf, 11 C and 23 H in all, on 1.16 nm², which makes 0.86 of the added species per nm².", "definition": "A binding energy is the energy that takes one electron out of that atom's core shell, with the other electrons relaxed and the nuclei held, as in the main line of an X-ray photoelectron spectrum (XPS). It counts from the Fermi level. For a shift from a gas, the clean face's work function is added. A shift is this line less the other, so that a positive one is a higher binding energy. Its initial-state part is the change in the depth of the shell's Kohn–Sham level without a hole, and its final-state part is the rest, which is negative where the hole is better screened. Satellites, multiplets and vibrations are left out.", "method": "Plane-wave PAW DFT in VASP 6.6.1, in r²SCAN, RPBE and PBEsol, all on that one structure, with a cutoff of 450 eV, real-space projectors, Gaussian smearing of 0.15 eV, a Γ-centred 3×3 mesh, and the Coulomb kernel cut off across the vacuum. The PAW files are Ti_sv, N_GW, Hf_sv_GW, C and H. Each energy is the difference of two self-consistent total energies, with and without the hole (ΔSCF). The hole is spherical and has no spin, and the rest of the core is frozen. The runs have no spin. The electron goes to the Fermi level. Our own classical correction, for a charge and its mirror image with the calculated dipole, takes out the repulsion of the hole's periodic images. Charges are Bader's, from critic2, and count the hole's own. They're only a rough guide to a shift, since a hole makes its atom's basin swell, and the border between two atoms of one element moves easily. So a species' gain of Bader electrons overstates what the hole draws from the slab, most of all where its atom is bonded to the surface. A bond here is a distance within about 0.4 Å of the sum of two covalent radii.", "scale": "The calculation gives only differences, so each functional is made to match one measured line of each element, which no shift depends on: Hf 4f7/2 at 14.2 eV from the Fermi level in hafnium (as given by the X-Ray Data Booklet); N 1s at 405.52 eV in NH3 gas (as given by Jana and Herbert, 2023); C 1s at 290.84 eV in CH4 gas (as given by Wang and Chong, 2025); Ti 2p3/2 at 453.8 eV from the Fermi level in titanium (as given by the X-Ray Data Booklet).", "known_errors": "Our lab check was on faces of metals, clean and with atoms or small molecules. r²SCAN missed 19 measured shifts of the substrate's own top atoms by 0.07 eV on average, or 20% of their mean size (RPBE by 0.06 eV and PBEsol by 0.06 eV), and by 0.1 at most, and had the right sign in 15 of the 15 of 0.2 eV or more. It missed 34 binding energies by 0.20 eV on average, or 0.05% (RPBE by 0.26 eV and PBEsol by 0.27 eV), and by 0.7 at most. In a change of those from one species or surface to another it missed by 0.29 eV, or 23% of the changes' mean size. That met our own marks. It had no case like this one, with such a species on this sort of substrate, so these values' errors may be larger. A transition metal's own line in a compound is less sure: r²SCAN missed 6 measured shifts of Ti, Cr, Fe and Co between gases by 0.45 eV on average, or 18% (HSE06 by 0.30 eV). The scale of Hf and Ti is set in a metallic crystal, and carries over to other materials less well. On such scales r²SCAN's binding energies of gases were off from measurements by -0.1 to +0.1 eV for Sn, -1.2 to -0.3 eV for Ti, -1.1 to -0.3 eV for Cr, +0.3 to +0.4 eV for Fe and +0.2 to +0.9 eV for Co (at most 0.3%), and no other element was tested. A distance between such a line and another element's has that error too, and shifts between like compounds should be surer. On the molecules by which we chose the PAW files, r²SCAN's shifts differed on average from those of all-electron PySCF, whose whole core relaxes, by 0.04 eV for Hf (2%; 3 molecules; 0.25 eV in the final-state part alone), 0.04 eV for N (1%; 8 molecules; 0.02 eV in the final-state part alone), 0.05 eV for C (1%; 10 molecules; 0.03 eV in the final-state part alone) and 0.09 eV for Ti (3%; 3 molecules; 0.10 eV in the final-state part alone). In tests on Al, Cu or Ru, a line moved by 0.02 eV on average and 0.07 at most with the holes twice as far apart, at the same coverage (6 holes, in PBEsol); by 0.01 eV on average and 0.02 at most with a finer k-mesh (6 holes, in PBEsol); by 0.04 eV on average and 0.14 at most with a cutoff of 600 eV and exact projectors (6 holes, in r²SCAN). At the top of a tall species the holes' distance moved one by 0.11 eV. No thicker slab of a metal was tested. No shift of a surface species from a free molecule was checked against measurements, and such a one also has the error of the face's vacuum level. The lines are for this coverage, and include the field of the species in the other cells. In three PBEsol tests outside metals, a quarter of the coverage moved a line by 0.14 to 0.37 eV, or 14 to 27% of the species' change to the vacuum level. A line also depends on its structure: bonds 0.02 Å shorter moved one molecule's Hf 4f by 0.22 eV.", "doubts_on_the_structure": ["The program warned of the electronic state or energy of the path's end (density in vacuum)."], "substrate": {"about": "Its own lines are of a hole in a supercell of 128 atoms of the bulk crystal, at the slab's calculated lattice. The scales' crystals have lattices of their own, so even a pure metal's line can differ a little from the one that sets its scale.", "binding_energy_eV": {"Ti 2p3/2": {"r²SCAN": 454.73, "RPBE": 454.75, "PBEsol": 454.76}, "N 1s": {"r²SCAN": 397.22, "RPBE": 397.22, "PBEsol": 397.43}}, "clean_face's_work_function_eV": {"r²SCAN": 2.71, "RPBE": 2.63, "PBEsol": 2.91}, "work_function_with_the_species_in_r²SCAN_eV": 2.36}, "lines": [{"line": "Hf 4f7/2", "atom": "Hf1", "which_is": "Hf in C9H17HfN2, bonded to 2 N and 5 C, and to N of the surface", "atoms_like_it_with_itself": 1, "bond_lengths_ang": {"N": [2.17, 2.17], "C": [2.47, 2.48, 2.52, 2.55, 2.56], "surface N": [2.1]}, "height_over_the_clean_face's_outermost_heavy_atom_ang": 2.2, "binding_energy_eV": {"r²SCAN": 15.61, "RPBE": 15.47, "PBEsol": 15.37}, "shifts": [{"from": "free HfCp(NMe2)3's Hf bonded to 3 N and 5 C", "eV": {"r²SCAN": -2.13, "RPBE": -2.14, "PBEsol": -1.9}, "initial-state_part_in_r²SCAN_eV": 0.68, "final-state_part_in_r²SCAN_eV": -2.81}], "in_r²SCAN": {"bader_charge_without_and_with_the_hole_e": [2.06, 1.74], "species'_gain_of_bader_electrons_with_the_hole": 1.17, "correction_for_the_hole's_images_already_included_eV": 0.0}}, {"line": "N 1s", "atom": "N2", "which_is": "N in C2H6N, bonded to 2 C, and to Ti of the surface", "atoms_like_it_with_itself": 1, "bond_lengths_ang": {"C": [1.44, 1.44], "surface Ti": [2.01]}, "height_over_the_clean_face's_outermost_heavy_atom_ang": 2.1, "doubt": "With a hole in every cell the work function is under 2 eV, so the species probably draws too many electrons. In one such test, putting the holes twice as far apart cut those by 30%, and the line by 0.11 eV.", "binding_energy_eV": {"r²SCAN": 398.0, "RPBE": 397.94, "PBEsol": 398.06}, "shifts": [{"from": "the substrate's own line", "eV": {"r²SCAN": 0.78, "RPBE": 0.72, "PBEsol": 0.62}, "initial-state_part_in_r²SCAN_eV": -0.3, "final-state_part_in_r²SCAN_eV": 1.08}, {"from": "free HfCp(NMe2)3's N bonded to 2 C and Hf (the mean of 3 such atoms, at 402.88 eV in r²SCAN, which lie from 402.71 to 402.98)", "eV": {"r²SCAN": -2.17, "RPBE": -2.26, "PBEsol": -2.12}, "initial-state_part_in_r²SCAN_eV": -0.2, "final-state_part_in_r²SCAN_eV": -1.97}], "in_r²SCAN": {"bader_charge_without_and_with_the_hole_e": [-1.24, -1.19], "species'_gain_of_bader_electrons_with_the_hole": 0.59, "correction_for_the_hole's_images_already_included_eV": -0.02}}, {"line": "C 1s", "atom": "C3", "which_is": "C in C9H17HfN2, bonded to 3 H and N", "atoms_like_it_with_itself": 4, "bond_lengths_ang": {"H": [1.08, 1.1, 1.1], "N": [1.46]}, "height_over_the_clean_face's_outermost_heavy_atom_ang": 2.9, "doubt": "With a hole in every cell the work function is under 2 eV, so the species probably draws too many electrons. In one such test, putting the holes twice as far apart cut those by 30%, and the line by 0.11 eV.", "binding_energy_eV": {"r²SCAN": 286.59, "RPBE": 286.47, "PBEsol": 286.38}, "shifts": [{"from": "free HfCp(NMe2)3's C bonded to 3 H and N", "eV": {"r²SCAN": -1.45, "RPBE": -1.57, "PBEsol": -1.44}, "initial-state_part_in_r²SCAN_eV": 0.48, "final-state_part_in_r²SCAN_eV": -1.93}], "in_r²SCAN": {"bader_charge_without_and_with_the_hole_e": [0.32, -0.79], "species'_gain_of_bader_electrons_with_the_hole": 0.7, "range_of_the_like_atoms'_initial-state_shifts_from_this_one_eV": [-0.21, 0.17], "correction_for_the_hole's_images_already_included_eV": -0.01}}, {"line": "N 1s", "atom": "N4", "which_is": "N in C9H17HfN2, bonded to 2 C and Hf, and to Ti of the surface", "atoms_like_it_with_itself": 2, "bond_lengths_ang": {"C": [1.46, 1.47], "Hf": [2.17], "surface Ti": [2.28]}, "height_over_the_clean_face's_outermost_heavy_atom_ang": 2.2, "doubt": "With a hole in every cell the work function is under 2 eV, so the species probably draws too many electrons. In one such test, putting the holes twice as far apart cut those by 30%, and the line by 0.11 eV.", "binding_energy_eV": {"r²SCAN": 399.24, "RPBE": 399.18, "PBEsol": 399.28}, "shifts": [{"from": "the substrate's own line", "eV": {"r²SCAN": 2.02, "RPBE": 1.96, "PBEsol": 1.85}, "initial-state_part_in_r²SCAN_eV": 0.94, "final-state_part_in_r²SCAN_eV": 1.08}, {"from": "free HfCp(NMe2)3's N bonded to 2 C and Hf (the mean of 3 such atoms, at 402.88 eV in r²SCAN, which lie from 402.71 to 402.98)", "eV": {"r²SCAN": -0.93, "RPBE": -1.02, "PBEsol": -0.89}, "initial-state_part_in_r²SCAN_eV": 1.04, "final-state_part_in_r²SCAN_eV": -1.97}], "in_r²SCAN": {"bader_charge_without_and_with_the_hole_e": [-1.31, -1.22], "species'_gain_of_bader_electrons_with_the_hole": 0.7, "correction_for_the_hole's_images_already_included_eV": -0.01}}, {"line": "C 1s", "atom": "C5", "which_is": "C in C9H17HfN2, bonded to H, 2 C and Hf", "atoms_like_it_with_itself": 5, "bond_lengths_ang": {"H": [1.08], "C": [1.41, 1.43], "Hf": [2.48]}, "height_over_the_clean_face's_outermost_heavy_atom_ang": 2.9, "binding_energy_eV": {"r²SCAN": 285.39, "RPBE": 285.31, "PBEsol": 285.37}, "shifts": [{"from": "free HfCp(NMe2)3's C bonded to H, 2 C and Hf", "eV": {"r²SCAN": -1.83, "RPBE": -1.9, "PBEsol": -1.71}, "initial-state_part_in_r²SCAN_eV": 0.52, "final-state_part_in_r²SCAN_eV": -2.35}], "in_r²SCAN": {"bader_charge_without_and_with_the_hole_e": [-0.23, -1.32], "species'_gain_of_bader_electrons_with_the_hole": 0.88, "range_of_the_like_atoms'_initial-state_shifts_from_this_one_eV": [-0.06, 0.03], "correction_for_the_hole's_images_already_included_eV": 0.0}}, {"line": "C 1s", "atom": "C6", "which_is": "C in C2H6N, bonded to 3 H and N", "atoms_like_it_with_itself": 2, "bond_lengths_ang": {"H": [1.09, 1.1, 1.11], "N": [1.44]}, "height_over_the_clean_face's_outermost_heavy_atom_ang": 2.9, "doubt": "With a hole in every cell the work function is under 2 eV, so the species probably draws too many electrons. In one such test, putting the holes twice as far apart cut those by 30%, and the line by 0.11 eV.", "binding_energy_eV": {"r²SCAN": 286.24, "RPBE": 286.13, "PBEsol": 286.06}, "shifts": [{"from": "free HfCp(NMe2)3's C bonded to 3 H and N", "eV": {"r²SCAN": -1.81, "RPBE": -1.91, "PBEsol": -1.77}, "initial-state_part_in_r²SCAN_eV": -0.01, "final-state_part_in_r²SCAN_eV": -1.8}], "in_r²SCAN": {"bader_charge_without_and_with_the_hole_e": [0.35, -0.74], "species'_gain_of_bader_electrons_with_the_hole": 0.6, "correction_for_the_hole's_images_already_included_eV": -0.02}}, {"line": "Ti 2p3/2", "atom": "Ti7", "which_is": "surface Ti bonded to 5 N, and to N of the species", "atoms_like_it_with_itself": 2, "bond_lengths_ang": {"N": [2.07, 2.11, 2.12, 2.14, 2.2], "species N": [2.28]}, "height_over_the_clean_face's_outermost_heavy_atom_ang": 0.0, "binding_energy_eV": {"r²SCAN": 454.73, "RPBE": 454.73, "PBEsol": 454.73}, "shifts": [{"from": "the substrate's own line", "eV": {"r²SCAN": 0.0, "RPBE": -0.03, "PBEsol": -0.03}, "initial-state_part_in_r²SCAN_eV": 0.01, "final-state_part_in_r²SCAN_eV": -0.01}], "in_r²SCAN": {"bader_charge_without_and_with_the_hole_e": [1.8, 1.43], "range_of_the_like_atoms'_initial-state_shifts_from_this_one_eV": [0.0, 0.09], "correction_for_the_hole's_images_already_included_eV": 0.0}}, {"line": "Ti 2p3/2", "atom": "Ti8", "which_is": "surface Ti bonded to 5 N, and to N of the species", "atoms_like_it_with_itself": 1, "bond_lengths_ang": {"N": [2.1, 2.13, 2.13, 2.15, 2.28], "species N": [2.01]}, "height_over_the_clean_face's_outermost_heavy_atom_ang": 0.1, "binding_energy_eV": {"r²SCAN": 455.23, "RPBE": 455.17, "PBEsol": 455.14}, "shifts": [{"from": "the substrate's own line", "eV": {"r²SCAN": 0.5, "RPBE": 0.41, "PBEsol": 0.39}, "initial-state_part_in_r²SCAN_eV": 0.49, "final-state_part_in_r²SCAN_eV": 0.01}], "in_r²SCAN": {"bader_charge_without_and_with_the_hole_e": [1.96, 1.58], "correction_for_the_hole's_images_already_included_eV": 0.0}}, {"line": "N 1s", "atom": "N9", "which_is": "surface N bonded to 5 Ti, and to Hf of the species", "atoms_like_it_with_itself": 1, "bond_lengths_ang": {"Ti": [2.13, 2.19, 2.2, 2.2, 2.21], "species Hf": [2.1]}, "height_over_the_clean_face's_outermost_heavy_atom_ang": 0.1, "binding_energy_eV": {"r²SCAN": 397.61, "RPBE": 397.58, "PBEsol": 397.78}, "shifts": [{"from": "the substrate's own line", "eV": {"r²SCAN": 0.39, "RPBE": 0.36, "PBEsol": 0.34}, "initial-state_part_in_r²SCAN_eV": 0.35, "final-state_part_in_r²SCAN_eV": 0.04}], "in_r²SCAN": {"bader_charge_without_and_with_the_hole_e": [-1.91, -1.57], "correction_for_the_hole's_images_already_included_eV": 0.0}}], "agreement_of_the_functionals": {"shifts_whose_sign_they_agree_on": 10, "shifts_whose_sign_they_disagree_on": 0, "other_shifts_within_0.1_eV_of_zero_in_one_or_more": 1, "their_mean_span": "0.14 eV, or 11% of the shifts' mean size"}, "clean_face's_top_atoms'_binding_energies_in_r²SCAN_eV": ["N bonded to 5 Ti, 0.0 Å deep: 396.83", "Ti bonded to 5 N, 0.2 Å deep: 454.80", "N bonded to 6 Ti, 2.2 Å deep: 397.44", "Ti bonded to 6 N, 2.2 Å deep: 454.55"], "structure": {"about": "In Å, with z along the outward normal. The atoms with lines are numbered, and the rest of the species and the slab's nearest atoms follow.", "cell_ang": [[10.77, 0.0, 0.0], [0.0, 10.77, 0.0], [0.0, 0.0, 22.0]], "atoms": ["Hf1 0.00 0.00 0.00", "N2 4.09 2.80 -0.07", "C3 -3.07 -0.18 0.68", "N4 -0.25 2.15 0.02", "C5 2.30 -0.60 0.69", "C6 3.97 4.04 0.67", "Ti7 -0.25 1.93 -2.25", "Ti8 3.93 2.72 -2.08", "N9 0.20 -0.21 -2.08", "C 1.90 0.34 1.66", "C 0.83 -0.21 2.41", "C 0.59 -1.52 1.92", "C 1.49 -1.77 0.86", "H 3.16 -0.51 0.04", "H 2.33 1.32 1.79", "H 0.30 0.27 3.22", "H -0.14 -2.21 2.30", "H 1.61 -2.71 0.32", "C 5.05 1.96 0.59", "H 3.75 3.85 1.73", "H 4.92 4.62 0.65", "H 3.19 4.68 0.26", "H 5.10 0.98 0.11", "H 6.06 2.41 0.58", "H 4.80 1.79 1.65", "C 0.85 3.01 0.47", "C -1.47 2.77 0.54", "H 1.82 2.64 0.16", "H 0.71 4.03 0.07", "H 0.84 3.12 1.57", "H -1.46 3.85 0.31", "H -2.36 2.35 0.07", "H -1.56 2.67 1.63", "C -2.12 -2.30 0.52", "N -1.97 -0.91 0.06", "H -3.05 -2.73 0.13", "H -1.29 -2.93 0.20", "H -2.20 -2.34 1.61", "H -3.17 0.81 0.25", "H -2.95 -0.09 1.77", "H -4.02 -0.71 0.49", "N -0.64 3.97 -2.27", "N 3.51 4.77 -2.26", "N -0.22 1.86 -4.37", "N -2.32 1.45 -2.23", "Ti 0.17 -0.19 -4.21", "N 6.01 3.11 -2.28", "N 1.86 2.29 -2.28", "N 4.34 0.61 -2.23", "Ti -1.94 -0.67 -2.24", "Ti 2.34 0.21 -2.34", "Ti 0.63 -2.36 -2.36", "N 3.92 2.68 -4.35", "N -1.46 -2.72 -2.29", "Ti 1.44 4.36 -2.39", "Ti -3.54 -3.14 -2.40", "N 2.70 -1.88 -2.25", "Ti -2.72 3.53 -2.40", "N -3.98 -1.06 -2.25", "Ti 6.39 1.04 -2.39", "Ti -0.63 3.90 -4.39", "Ti -2.27 1.42 -4.37", "Ti 5.58 5.17 -2.39", "Ti 1.86 2.26 -4.38", "Ti 4.76 -1.48 -2.40"]}, "run_times": ["the ground state of a slab in VASP, in PBEsol and then RPBE and then r²SCAN (142 atoms): 4,672 s on 16 vCPUs (Intel Xeon).", "a core hole of a slab in VASP, in PBEsol and then RPBE and then r²SCAN, 9 runs (142 atoms): 2,675 to 7,581 s each on 16 vCPUs (AMD EPYC)."]}